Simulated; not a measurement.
{"formula": "Ta3Co8Al", "space_group": "P3m1", "property": "Bader charges", "method": {"name": "r²SCAN, with Bader's analysis of the density", "program": "our DFT code", "known_error": "In our tests on over 100 crystals, our DFT code's and VASP's mean charges of an element differed by 0.01 e in the median, and by about 0.3 e at most, in perchlorates, where our DFT code's match a calculation with all the electrons."}, "notes": ["Sites are numbered by element in the order of the structure's list, and are given only where an element's atoms differ by 0.05 e or more.", "A Bader charge is not an oxidation state: in a salt it's usually smaller, and in an alloy it also counts how the atoms share the space.", "Our own script averages the atoms' charges, and gives any maximum of the density on a bond between two like atoms of a non-metal or metalloid to those atoms.", "Electrons between the atoms, as in an electride, count as an atom's unless the density has a maximum there.", "The values leave out spin–orbit coupling.", "The remaining notes are on the crystal's structure and ground state.", "r²SCAN puts the magnetic metals Cr, Fe and Co too low in energy beside many of their compounds, so one that has been made can seem unstable, most of all where that element is among its competing phases.", "r²SCAN can give a metal moments that are too large, or that the real one lacks, and can choose the wrong order."], "caution": "The crystal's structure or ground state is in some doubt; see the notes after the results.", "structure": {"cell": {"a": 4.74, "c": 7.787}, "sites": [["Ta", "1a", 0, 0, 0], ["Ta", "1a", 0, 0, 0.3753], ["Ta", "1b", "1/3", "2/3", 0.5039], ["Co", "1c", "2/3", "1/3", 0.4339], ["Co", "1c", "2/3", "1/3", 0.9341], ["Co", "3d", 0.496, 0.504, 0.1842], ["Co", "3d", 0.8368, 0.1632, 0.6888], ["Al", "1b", "1/3", "2/3", 0.8794]], "relaxed_in": "r²SCAN", "starting_structure": "a guess, made by putting other elements into another crystal's structure, and relaxing or resizing it with learned potentials"}, "values": {"mean_charges_e": {"Ta": 0.95, "Co": -0.51, "Al": 1.23}, "charges_of_unlike_sites_e": {"Ta1": 0.98, "Ta2": 0.95, "Ta3": 0.92, "Co1": -0.44, "Co2": -0.62, "Co3": -0.51, "Co4": -0.51}, "mean_basin_volumes_Å3": {"Ta": 14.5, "Co": 12.4, "Al": 9.1}}, "ground_state": {"method": "r²SCAN", "program": "our DFT code", "energy_above_hull_meV_per_atom": 100, "magnetic_order": "ferromagnetic", "kind_of_order_is_decided_in_this_method": false}, "notes_on_the_results": {"notes": ["The remaining notes are on the crystal's structure and ground state.", "The magnetic order is undecided, since the lowest states are too close to rank with confidence."]}, "run_times": {"this_property": ["Our DFT code, r²SCAN single point with Bader charges (12 atoms, 864 k-points, spin-polarised): 52 s on 16 vCPUs (AMD EPYC)."]}}